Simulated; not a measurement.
{"material": "RuAl(110) on C-ended WC(0001) (tungsten carbide structure)", "family": "metal films on conducting carbides and nitrides", "design": {"metal": "RuAl(110)", "substrate": "WC(0001):C"}, "interface": "RuAl(110) on C-ended WC(0001) (tungsten carbide structure)", "metal_structure": "caesium chloride", "model": "A clean film on a clean face, at 0 K. It is strained to a common cell with at least six of its atoms to a layer, and never to a smaller one or a multiple of that, even where the two lattices match, so it usually meets the face at many different sites. The work of adhesion is the work to part them, or twice the metal's surface energy if that is less. The contact angle follows from it by the Young–Dupré equation.", "method": "r²SCAN+rVV10 with PAW at 450 eV, in the DFT code. The learned potential PET-MAD searched for the face's reconstruction and the film's placing, and DFT relaxed the lowest that it found, with the ceramic's lower half held and the film's outer layers rigid. There is no dipole correction. Each material's crystal and surface energy, and an insulator's band edges, were calculated once beforehand, and aren't among this design's timed runs.", "check_against_measurements": {"summary": "The work of adhesion was compared with published wetting, mostly read at second hand (Samsonov 1980, Xiao 1996, Nicholas 1998, Frage 2002, and others). Nearly all is of liquid drops, whose works were divided by 0.78, the median ratio of the liquids' measured tensions to the calculated surface energies. Only six pairs on these crystals were scored, too few for a verdict. Changes between Ag, Cu, Co and Ni on TiN were 0.89 J/m² off, against 1.68 for predicting none. The one change of substrate was 2.7 J/m² off, against a single doubtful angle for Co on ZrN, so the least change is supported only for a change of metal. On TiN and TiC, Ag, Cu, Co and Sn came out 0.5 to 1.2 J/m² too high. Pairs that reacted in the laboratory or were disputed were left out, though some are allowed here, such as Co on TiC. The angle was not scored, and the height is unchecked. Those six are all on the rock salt structure. Two that were found later, Cu on Mo₂C and Ag on Ti₂SnC, were missed by 0.1 and 0.2 J/m². The second was calculated to wet fully, so its value is just twice silver's surface energy. The other structures are unchecked, as are films of Sb, Bi and compounds.", "properties": {"work of adhesion": {"bar": "missed, with an error in a change of 1.30 J/m² where at most 0.45 was allowed, on 4 independent changes where 8 were needed", "least_change_taken_as_resolved": "1.5 J/m²"}}}, "warnings": ["The film is perfectly ordered, and none of its elements is let gather at a face. Its contact angle is only formal."], "work_of_adhesion_J_per_m2": 5.4, "work_to_part_J_per_m2": 5.82, "work_to_part_before_sides_relax_J_per_m2": 6.95, "work_to_part_by_PET_MAD_J_per_m2": 5.97, "given_back_as_sides_relax_J_per_m2": {"film": 0.24, "ceramic": 0.89}, "contact_angle_degrees": 0, "metal_surface_energy_J_per_m2": 2.7, "ceramic_surface_energy_mean_of_both_faces_J_per_m2": 5.39, "first_layer_above_highest_ceramic_atom_angstrom": 1.52, "first_layer_to_nearest_ceramic_atom": {"Al–W": {"least_angstrom": 2.97, "mean_angstrom": 3.15, "film_atoms": 6, "film_atoms_near_the_least": 6, "near_means_within_angstrom": 0.35}, "Al–C": {"least_angstrom": 1.94, "mean_angstrom": 2.01, "film_atoms": 6, "film_atoms_near_the_least": 6, "near_means_within_angstrom": 0.35}, "Ru–W": {"least_angstrom": 2.78, "mean_angstrom": 2.97, "film_atoms": 6, "film_atoms_near_the_least": 5, "near_means_within_angstrom": 0.35}, "Ru–C": {"least_angstrom": 1.89, "mean_angstrom": 1.97, "film_atoms": 6, "film_atoms_near_the_least": 6, "near_means_within_angstrom": 0.35}}, "in_the_top_angstrom_of_a_cell_of_the_bare_face": "1 C", "area_angstrom2": 73.2, "film_principal_strains": [-0.0035, -0.0236], "angle_as_laid_between_film_shortest_in_plane_bond_and_face_shortest_repeat_degrees": 19.1, "k_mesh": [5, 2, 1], "crystals": ["RuAl is indexed in Pm-3m, with a = 2.977 Å, as DFT relaxed it. It started from the Crystallography Open Database's entry 1527371, which PET-MAD relaxed first."], "structure_relaxed_by_PET_MAD": {"cell_angstrom": [[-0.0, 5.035, 0.0], [-14.533, 0.0, 0.0], [0.0, 0.0, 25.96]], "elements": ["W", "W", "W", "W", "W", "W", "W", "W", "W", "W", "C", "C", "C", "C", "C", "C", "C", "C", "C", "C", "W", "W", "W", "W", "W", "W", "W", "W", "W", "W", "C", "C", "C", "C", "C", "C", "C", "C", "C", "C", "W", "W", "W", "W", "W", "W", "W", "W", "W", "W", "C", "C", "C", "C", "C", "C", "C", "C", "C", "C", "Al", "Al", "Al", "Al", "Al", "Al", "Ru", "Ru", "Ru", "Ru", "Ru", "Ru", "Al", "Al", "Al", "Al", "Al", "Al", "Ru", "Ru", "Ru", "Ru", "Ru", "Ru", "Al", "Al", "Al", "Al", "Al", "Al", "Ru", "Ru", "Ru", "Ru", "Ru", "Ru", "Al", "Al", "Al", "Al", "Al", "Al", "Ru", "Ru", "Ru", "Ru", "Ru", "Ru"], "positions_angstrom": [[-11.627, 5.034, 5.5], [-13.08, 2.517, 5.5], [-8.72, 5.034, 5.5], [-10.174, 2.517, 5.5], [-5.814, 5.034, 5.5], [-7.267, 2.517, 5.5], [-2.907, 5.034, 5.5], [-4.36, 2.517, 5.5], [-0.0, 5.034, 5.5], [-1.454, 2.517, 5.5], [-11.627, 1.678, 6.859], [-13.08, 4.195, 6.859], [-8.72, 1.678, 6.859], [-10.174, 4.195, 6.859], [-5.814, 1.678, 6.859], [-7.267, 4.195, 6.859], [-2.907, 1.678, 6.859], [-4.36, 4.195, 6.859], [-0.0, 1.678, 6.859], [-1.454, 4.195, 6.859], [-11.627, 0.0, 8.296], [-13.08, 2.517, 8.296], [-8.72, 0.0, 8.296], [-10.173, 2.517, 8.296], [-5.813, 0.0, 8.296], [-7.267, 2.517, 8.296], [-2.907, 0.0, 8.296], [-4.36, 2.517, 8.296], [0.0, 0.0, 8.296], [-1.453, 2.517, 8.296], [-11.626, 1.67, 9.718], [-13.071, 4.184, 9.716], [-8.722, 1.699, 9.704], [-10.183, 4.199, 9.711], [-5.803, 1.698, 9.695], [-7.276, 4.189, 9.684], [-2.913, 1.681, 9.708], [-4.345, 4.2, 9.693], [-0.003, 1.661, 9.684], [-1.449, 4.197, 9.691], [-11.62, 5.025, 11.218], [-13.102, 2.474, 11.141], [-8.713, 5.055, 11.138], [-10.19, 2.537, 11.208], [-5.826, 5.032, 11.118], [-7.263, 2.519, 11.191], [-2.908, 5.067, 11.181], [-4.345, 2.538, 11.2], [0.019, 5.0, 11.18], [-1.454, 2.523, 11.139], [-11.73, 1.737, 12.511], [-13.046, 4.025, 12.507], [-8.727, 1.65, 12.423], [-10.05, 4.302, 12.486], [-5.775, 1.606, 12.404], [-7.314, 4.215, 12.472], [-2.847, 1.786, 12.565], [-4.434, 4.294, 12.409], [-0.078, 1.625, 12.489], [-1.438, 4.133, 12.362], [-3.924, 1.03, 14.153], [-1.384, 2.926, 14.077], [-6.19, 4.547, 14.128], [-11.046, 1.067, 14.246], [-8.715, 2.754, 14.161], [-13.591, 4.714, 14.26], [-3.861, 3.516, 14.068], [-1.425, 0.444, 13.828], [-6.31, 2.026, 14.176], [-11.178, 3.626, 13.924], [-8.665, 0.182, 13.916], [-13.392, 2.209, 13.95], [-5.041, 2.829, 16.273], [-2.633, 4.506, 16.215], [-7.496, 1.145, 16.274], [-12.319, 2.873, 16.306], [-9.908, 4.494, 16.221], [-14.747, 1.207, 16.233], [-2.602, 1.974, 16.189], [-14.76, 3.715, 16.172], [-5.058, 0.305, 16.222], [-9.9, 1.99, 16.201], [-7.499, 3.686, 16.224], [-12.323, 0.352, 16.217], [-3.845, 1.163, 18.354], [-1.423, 2.841, 18.354], [-6.267, 4.519, 18.354], [-11.112, 1.163, 18.354], [-8.69, 2.841, 18.354], [-13.534, 4.519, 18.354], [-3.845, 3.68, 18.354], [-1.423, 0.324, 18.354], [-6.267, 2.002, 18.354], [-11.112, 3.68, 18.354], [-8.689, 0.324, 18.354], [-13.534, 2.002, 18.354], [-5.056, 2.841, 20.46], [-2.634, 4.519, 20.46], [-7.478, 1.163, 20.46], [-12.323, 2.841, 20.46], [-9.901, 4.519, 20.46], [-14.745, 1.163, 20.46], [-2.634, 2.002, 20.46], [-14.745, 3.68, 20.46], [-5.056, 0.324, 20.46], [-9.901, 2.002, 20.46], [-7.478, 3.68, 20.46], [-12.323, 0.324, 20.46]]}, "structure_relaxed_by_DFT": {"cell_angstrom": [[-0.0, 5.035, 0.0], [-14.533, 0.0, 0.0], [0.0, 0.0, 25.96]], "elements": ["W", "W", "W", "W", "W", "W", "W", "W", "W", "W", "C", "C", "C", "C", "C", "C", "C", "C", "C", "C", "W", "W", "W", "W", "W", "W", "W", "W", "W", "W", "C", "C", "C", "C", "C", "C", "C", "C", "C", "C", "W", "W", "W", "W", "W", "W", "W", "W", "W", "W", "C", "C", "C", "C", "C", "C", "C", "C", "C", "C", "Al", "Al", "Al", "Al", "Al", "Al", "Ru", "Ru", "Ru", "Ru", "Ru", "Ru", "Al", "Al", "Al", "Al", "Al", "Al", "Ru", "Ru", "Ru", "Ru", "Ru", "Ru", "Al", "Al", "Al", "Al", "Al", "Al", "Ru", "Ru", "Ru", "Ru", "Ru", "Ru", "Al", "Al", "Al", "Al", "Al", "Al", "Ru", "Ru", "Ru", "Ru", "Ru", "Ru"], "positions_angstrom": [[-11.627, 5.034, 5.5], [-13.08, 2.517, 5.5], [-8.72, 5.034, 5.5], [-10.174, 2.517, 5.5], [-5.814, 5.034, 5.5], [-7.267, 2.517, 5.5], [-2.907, 5.034, 5.5], [-4.36, 2.517, 5.5], [-0.0, 5.034, 5.5], [-1.454, 2.517, 5.5], [-11.627, 1.678, 6.859], [-13.08, 4.195, 6.859], [-8.72, 1.678, 6.859], [-10.174, 4.195, 6.859], [-5.814, 1.678, 6.859], [-7.267, 4.195, 6.859], [-2.907, 1.678, 6.859], [-4.36, 4.195, 6.859], [-0.0, 1.678, 6.859], [-1.454, 4.195, 6.859], [-11.627, 0.0, 8.296], [-13.08, 2.517, 8.296], [-8.72, 0.0, 8.296], [-10.173, 2.517, 8.296], [-5.813, 0.0, 8.296], [-7.267, 2.517, 8.296], [-2.907, 0.0, 8.296], [-4.36, 2.517, 8.296], [0.0, 0.0, 8.296], [-1.453, 2.517, 8.296], [-11.628, 1.675, 9.685], [-13.073, 4.18, 9.688], [-8.72, 1.693, 9.682], [-10.182, 4.194, 9.687], [-5.803, 1.697, 9.676], [-7.275, 4.192, 9.661], [-2.903, 1.679, 9.677], [-4.346, 4.209, 9.672], [-0.012, 1.661, 9.672], [-1.457, 4.203, 9.681], [-11.634, 5.018, 11.187], [-13.086, 2.474, 11.114], [-8.706, 5.067, 11.111], [-10.192, 2.527, 11.176], [-5.844, 5.048, 11.095], [-7.268, 2.528, 11.177], [-2.903, 5.056, 11.168], [-4.332, 2.551, 11.154], [0.008, 4.988, 11.159], [-1.456, 2.499, 11.12], [-11.712, 1.711, 12.445], [-13.023, 4.028, 12.439], [-8.726, 1.643, 12.386], [-10.071, 4.267, 12.413], [-5.775, 1.656, 12.324], [-7.323, 4.239, 12.413], [-2.893, 1.77, 12.493], [-4.48, 4.281, 12.334], [-0.061, 1.603, 12.45], [-1.454, 4.108, 12.348], [-3.813, 0.978, 14.13], [-1.289, 2.94, 14.053], [-6.132, 4.46, 14.016], [-10.991, 1.081, 14.165], [-8.648, 2.741, 14.074], [-13.512, 4.687, 14.2], [-3.775, 3.456, 13.925], [-1.308, 0.464, 13.764], [-6.229, 1.944, 14.131], [-11.111, 3.65, 13.888], [-8.627, 0.172, 13.888], [-13.369, 2.16, 13.915], [-4.957, 2.809, 16.203], [-2.586, 4.488, 16.176], [-7.473, 1.116, 16.22], [-12.26, 2.863, 16.247], [-9.854, 4.487, 16.167], [-14.679, 1.189, 16.188], [-2.536, 1.965, 16.095], [-14.695, 3.705, 16.122], [-5.024, 0.278, 16.125], [-9.85, 1.98, 16.127], [-7.427, 3.656, 16.106], [-12.27, 0.344, 16.15], [-3.792, 1.147, 18.275], [-1.37, 2.826, 18.275], [-6.214, 4.504, 18.275], [-11.059, 1.147, 18.275], [-8.636, 2.826, 18.275], [-13.481, 4.504, 18.275], [-3.792, 3.665, 18.275], [-1.37, 0.308, 18.275], [-6.214, 1.986, 18.275], [-11.059, 3.665, 18.275], [-8.636, 0.308, 18.275], [-13.481, 1.986, 18.275], [-5.003, 2.825, 20.38], [-2.581, 4.504, 20.38], [-7.425, 1.147, 20.38], [-12.27, 2.825, 20.38], [-9.848, 4.504, 20.38], [-14.692, 1.147, 20.38], [-2.581, 1.986, 20.38], [-14.692, 3.665, 20.38], [-5.003, 0.308, 20.38], [-9.848, 1.986, 20.38], [-7.425, 3.665, 20.38], [-12.27, 0.308, 20.38]]}, "work_of_adhesion_is_capped": "The calculated work to part is larger than the metal's own work of cohesion, so the work of adhesion is the latter. The work to part is the interface's, and a margin of under about 0.1 J/m² doesn't settle which would break first.", "notes_on_the_results": {"warnings": ["The ceramic's top, from which the height is taken, is at its highest C, and 0.22 Å above the bare face's. Of the atoms in its outer 1 Å, 7 of 10 C have risen by 0.11 to 0.22 Å. The rest have kept their heights within 0.1 Å."]}, "run_times": ["search of a film's placings with PET-MAD (108 atoms): 97 s on 16 vCPUs (AMD EPYC).", "r²SCAN+rVV10 relaxation of a slab, 5 runs (48 to 108 atoms): 83 to 480 s each on 16 vCPUs (AMD EPYC)."]}